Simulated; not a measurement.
{"formula": "Ba2Zn3In4Al", "space_group": "P-4m2", "property": "relaxed structure and formation energy", "method": {"name": "r²SCAN", "program": "dft", "known_error": "On alloys and other crystals with few anions or none in our tests, it missed measured formation enthalpies by 0.05 eV per atom and volumes by 1.5% on average. Its competing phases and elements may have used any of our builds. Put on one zero, their energies agreed within 0.13 meV per atom in nine of ten, but about one magnetic run in fifty ended in another state."}, "notes": ["A learned potential took the relaxation's first steps, and DFT finished it. No distortion of lower symmetry was looked for, except any that an order of spins or orbitals brings, so the crystal may be unstable against one.", "The hull is built from a list of measured and predicted phases of these elements, in the same method. Most of those were relaxed by a learned potential and then loosely by DFT, which in a few left the potential's cell as it was.", "The states at the Fermi level are averaged over about 0.1 eV.", "A label such as Zn1 counts that element's sites, in the structure's order.", "Our list of phases has no other structure of this formula, so none was compared."], "values": {"formation_energy_eV_per_atom": -0.4, "energy_above_hull_meV_per_atom": 33, "cohesive_energy_eV_per_atom": 2.57, "band_gap_eV": 0.0, "states_at_fermi_level_per_eV_per_atom": 0.35, "unenhanced_sommerfeld_coefficient_mJ_per_K2_per_mol_of_atoms": 0.82, "density_g_per_cm3": 6.19, "volume_Å3_per_atom": 25.66, "magnetic_order": "none", "dimensions_of_bonding": 3, "is_polar": false, "nearest_neighbours_Å": {"Zn–In": 2.74, "In–Al": 2.8, "Ba–In": 3.57}, "neighbours": {"Ba": "8 In (4 at 3.57 and 4 at 3.78 Å), 6 Zn (4 at 3.58 and 2 at 3.73 Å) and 2 Al at 3.73 Å", "Zn1": "4 In at 2.80 Å, 4 Al at 3.30 Å and 4 Ba at 3.73 Å [distorted cuboctahedron]", "Zn2": "5 In (1 at 2.74 and 4 at 2.83 Å) and 4 Ba at 3.58 Å", "In1 and In2": "4 Zn at 2.83 Å, 4 In at 3.30 Å and 4 Ba at 3.78 Å [distorted cuboctahedron]", "In3": "3 Zn (1 at 2.74 and 2 at 2.80 Å), 2 Al at 2.80 Å and 4 Ba at 3.57 Å", "Al": "4 In at 2.80 Å, 4 Zn at 3.30 Å and 4 Ba at 3.73 Å [distorted cuboctahedron]"}, "lowest_mixture_of_other_formulas": [{"formula": "BaZnIn3", "space_group": "I4mm", "share_of_atoms": 0.417, "formation_energy_eV_per_atom": -0.479, "structure_is_from": "the Materials Project"}, {"formula": "BaZn13", "space_group": "Fm-3c", "share_of_atoms": 0.233, "formation_energy_eV_per_atom": -0.216, "structure_is_from": "the Materials Project"}, {"formula": "BaIn2", "space_group": "Imma", "share_of_atoms": 0.225, "formation_energy_eV_per_atom": -0.655, "structure_is_from": "the Materials Project"}, {"formula": "BaAl4", "space_group": "I4/mmm", "share_of_atoms": 0.125, "formation_energy_eV_per_atom": -0.28, "structure_is_from": "the Materials Project"}], "energy_above_that_mixture_meV_per_atom": 33}, "structure": {"cell": {"a": 4.67, "c": 11.765}, "sites": [["Ba", "2g", 0, 0.5, 0.247], ["Zn", "1a", 0, 0, 0], ["Zn", "2g", 0, 0.5, 0.636], ["In", "1c", 0.5, 0.5, 0.5], ["In", "1d", 0, 0, 0.5], ["In", "2g", 0, 0.5, 0.8686], ["Al", "1b", 0.5, 0.5, 0]], "relaxed_in": "r²SCAN", "before_relaxation": {"source": "a calculated one from the Alexandria database", "space_group": "P-4m2", "cell": {"a": 4.739, "c": 11.738}, "sites": [["Ba", "2g", 0, 0.5, 0.2452], ["Zn", "1a", 0, 0, 0], ["Zn", "2g", 0, 0.5, 0.6366], ["In", "1c", 0.5, 0.5, 0.5], ["In", "1d", 0, 0, 0.5], ["In", "2g", 0, 0.5, 0.8698], ["Al", "1b", 0.5, 0.5, 0]]}}, "notes_on_the_results": {"notes": ["The formation energy is relative to bcc Ba, hcp Zn, tetragonal In and fcc Al.", "No lower state came from starting with parallel spins."]}, "run_times": {"relaxation_and_ground_state": ["The learned potential PET-MAD, first guess at the structure, which DFT may not use (10 atoms): 16 s on 4 vCPUs (AMD EPYC).", "r²SCAN single point, 5 runs (10 atoms): from 13 s (128 k-points, light settings) to 24 s (384 k-points) on 4 vCPUs (AMD EPYC), summing to 1.7 min.", "r²SCAN relaxation (10 atoms, 144 k-points, 4 steps): 26 s on 4 vCPUs (AMD EPYC).", "r²SCAN relaxation (10 atoms, 384 k-points, 5 steps): 17 s on 16 vCPUs (AMD EPYC).", "r²SCAN single point with band energies (10 atoms, 196 k-points, bands at 101 k-points): 15 s on 16 vCPUs (AMD EPYC).", "Together these used 18 vCPU-minutes."]}}